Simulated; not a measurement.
{"formula": "CaYAgTe3", "space_group": "C2/m", "property": "refractive index and optical absorption", "method": {"name": "r²SCAN+rVV10 by independent particles, moved to HSE06's gap, without excitons, local fields, phonons or spin–orbit coupling", "program": "dft", "known_error": "In our tests on 54 crystals with direct gaps over 1.2 eV, it missed the refractive index measured below the gap by 3% on average, while Abbe numbers were about a quarter too high, and absorption near the edge was often only half the measured."}, "notes": ["If p, d or f levels of Te form a band edge, spin–orbit coupling mixes them, which can brighten a weak or forbidden transition, though not one that parity forbids, and can shrink the spread between polarisations.", "The onsets share the error of HSE06's gap. In our tests on 80 compounds of Cu or Ag, HSE06 missed the measured gap by 0.35 eV on average, and was usually too narrow.", "Coordinates of k are in the reciprocal axes of the conventional cell.", "The remaining notes are on the crystal's structure and ground state.", "r²SCAN+rVV10 puts Cu's and Ag's filled d levels too high, so such a compound's gap is typically 0.6 to 1.1 eV too narrow, and can close.", "With spin–orbit coupling a gap in r²SCAN+rVV10 is usually too narrow, so it needn't be nearer the real one than the gap without."], "caution": "Some of these results are doubtful; see the notes after them.", "structure": {"cell": {"a": 19.569, "b": 4.284, "c": 8.782, "beta": 102.45}, "sites": [["Ag", "4i", 0.0414, 0, 0.713], ["Ca", "4i", 0.3761, 0, 0.9317], ["Y", "4i", 0.3367, 0, 0.4111], ["Te", "2a", 0, 0, 0], ["Te", "2d", 0, 0.5, 0.5], ["Te", "4i", 0.1735, 0, 0.3463], ["Te", "4i", 0.1845, 0, 0.8455]], "relaxed_in": "r²SCAN+rVV10", "starting_structure": "a calculated one from the Open Quantum Materials Database"}, "values": {"refractive_index_at_long_wavelengths": 2.93, "electronic_permittivity": 8.57, "refractive_index_at_589_nm": 3.46, "refractive_index_at_589_nm_by_polarisation": {"at 36° from a": 3.34, "along b": 3.47, "at 48° from c": 3.58}, "birefringence_at_long_wavelengths": 0.111, "birefringence_at_589_nm": 0.242, "abbe_number": null, "onset_of_direct_absorption_at_1_per_μm_eV": 1.72, "onset_above_band_gap_eV": 0.74, "onset_of_direct_absorption_at_10_per_μm_eV": 2.49, "direct_absorption_at_589_nm_per_μm": 2.8, "efficiency_of_an_ideal_solar_cell_0.5_μm_thick_by_direct_absorption_percent": 14.7}, "ground_state": {"method": "r²SCAN+rVV10", "program": "dft", "energy_above_hull_meV_per_atom": 44, "magnetic_order": "none"}, "notes_on_the_results": {"notes": ["Every transition is moved up by 0.38 eV, which makes the least direct gap 1.10 eV, as in HSE06. The band gap in HSE06 is 0.97 eV, and without phonons nothing is absorbed between the two.", "The transition across r²SCAN+rVV10's least direct gap, at the zone-boundary point k = (1, 0, 0), is forbidden or nearly so: its Kane energy 2|p|²/m is under 0.01 eV. The first transition at that point whose mean Kane energy is 1 eV or more lies 1.33 eV higher.", "Direct absorption that is under 1 per μm, but can still matter in a thick piece, begins at the least direct gap of 1.10 eV.", "Some polarisation reaches 1 per μm at 1.59 eV, and at 2.08 eV all of them do, a spread of 0.50 eV. The first polarisation lies along b and the last at 27° from a, 90° apart.", "Up to 8 eV, the mean ε₂, smoothed by 0.1 eV, has a peak of 12 at 3.2 eV.", "Light of 589 nm lies above the direct gap, so the index there is the real part of a complex one, which we haven't tested and which can change fast with the wavelength. The mean index rises by 0.6078 from 656 to 486 nm, for an Abbe number of 4.1, which doesn't count, since the crystal absorbs at or near those wavelengths.", "Sunlight (AM1.5G) offers 49.7 mA/cm² above the band gap of 0.97 eV, of which a film 500 nm thick on a mirror, with no reflection at its front, absorbs 24.1 by direct transitions. With only the radiative loss of a perfect absorber with that gap, a film's efficiency would be 14.7%.", "Spin–orbit coupling, which is left out, narrows the least direct gap by 0.07 eV, and may move the onsets by as much."]}, "run_times": {"this_property": ["HSE06 single point with band energies (12 atoms, 60 k-points, bands at 2 k-points): 35 s on 32 vCPUs (Intel Xeon).", "HSE06 single point (12 atoms, 60 k-points): 27 s on 32 vCPUs (Intel Xeon).", "r²SCAN+rVV10 single point with independent-particle optics (12 atoms, 96 k-points, 172 bands, k·p interpolation between the k-points): 59 s on 16 vCPUs (Intel Xeon).", "r²SCAN+rVV10 single point with independent-particle optics (12 atoms, 96 k-points, 1 k-point for the optics, 40 empty bands): 28 s on 16 vCPUs (Intel Xeon).", "Together these used 56 vCPU-minutes."]}}